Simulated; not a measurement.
{"material": "amorphous Ge₀.₉Si₀.₁O₁.₇₁N₀.₁₉ on GaN", "family": "amorphous insulators on GaN and silicon carbide", "design": {"channel": "GaN", "host": "Ge", "guest": "Si", "share": 0.1, "nitrogen": 0.1}, "what": "one cell of amorphous Ge₀.₉Si₀.₁O₁.₇₁N₀.₁₉", "formula": "Ge36N8O68Si4", "method": "Quenched from the melt with the learned potential PET-MAD, which also gave the vibrations, and relaxed with its cell in r²SCAN (our DFT code). The gap with vibrations is from one snapshot, so its difference from the gap at rest is noisy. A gap is at Γ. It passes over one filled level for every 20 anions, and up to as many empty ones that are spread over fewer than ten atoms. The optical permittivity is from r²SCAN in VASP.", "check_against_measurements": {"summary": "Barriers for holes were compared with 18 photoemission values from three groups, mostly of simple oxides on GaN. A change of insulator within one group's values was 0.63 eV off, against 1.03 eV for predicting no change, but among the metal oxides alone it was hardly better than predicting no change. Barriers for electrons failed the same check (1.6 eV off, no better than no change), and oxynitrides, the interface's own dipole and the other properties are unchecked.", "properties": {"barrier for holes": {"bar": "missed, with an error in a change of 0.63 eV, where 0.5 was allowed and predicting no change gives 1.03", "least_change_taken_as_resolved": "0.65 eV"}}, "failed": {"barrier for electrons": "an error in a change of 1.63 eV, against a bar of 0.50 and 1.60 for predicting no change"}}, "known_limit": "Against 12 measured cases on GaN and SiC, ten of this method's conduction edges were within about 0.8 eV, as often high as low. MgO's was about 3 eV too low, and that of an oxide of Al and Ti 1.5 eV too high. So a change in the barrier for electrons between insulators was no better than predicting none.", "caveats": ["By our own rule, a cell is partly crystallised if its cations' strongest Bragg peak is over half a perfect crystal's. Glassy ones have 0.15 to 0.4 of it, and some lie between.", "The hybrid's gaps of these glasses can miss those of real films by about 2 eV either way. Silica's is 9.9 eV against a measured 8.9 (Afanas'ev and Stesmans, 2000), and MgO's barriers on GaN are 2.3 eV for holes and 0.1 for electrons, against a measured 1.2 and 2.8 (Supardan and colleagues, 2019)."], "quench_ps": 13.8, "partly_crystallised": false, "density_g_cm3": 3.546, "optical_permittivity_zz": 2.818, "gap_ev": {"r2scan": 3.205, "hse06": 4.293, "dielectric_dependent_pbe0": 6.067, "dielectric_dependent_pbe0_with_vibrations": 5.576}, "cations": {"Ge": {"anions_around": 3.917, "median_bond_angstrom": 1.753}, "Si": {"anions_around": 4.0, "median_bond_angstrom": 1.625}}, "largest_force_left_ev_angstrom": 0.045, "structure_from_learned_potential": {"lattice_angstrom": [[12.26, 0.0, 0.0], [0.0, 12.26, 0.0], [0.0, 0.0, 12.26]], "sites_fractional": [["O", 0.8395, 0.7184, 0.3971], ["Si", 0.3593, 0.1647, 0.685], ["O", 0.6651, 0.8455, 0.408], ["Ge", 0.9967, 0.2216, 0.8406], ["Ge", 0.9255, 0.4661, 0.9285], ["O", 0.6645, 0.4211, 0.071], ["O", 0.6762, 0.6755, 0.5365], ["Ge", 0.7742, 0.1426, 0.4475], ["Ge", 0.0465, 0.5774, 0.1375], ["O", 0.5574, 0.9177, 0.9618], ["O", 0.9881, 0.6341, 0.254], ["O", 0.5676, 0.5486, 0.6703], ["N", 0.4559, 0.7876, 0.5909], ["O", 0.151, 0.3992, 0.5417], ["Ge", 0.3101, 0.597, 0.3761], ["N", 0.0277, 0.255, 0.6982], ["O", 0.2899, 0.3482, 0.2765], ["Ge", 0.4335, 0.2071, 0.0344], ["O", 0.5649, 0.1473, 0.0121], ["O", 0.1173, 0.9357, 0.8093], ["O", 0.4227, 0.1742, 0.1758], ["Si", 0.5439, 0.2134, 0.5395], ["O", 0.8339, 0.2541, 0.3803], ["Ge", 0.5368, 0.4187, 0.1421], ["O", 0.8055, 0.8383, 0.5763], ["O", 0.639, 0.4749, 0.4736], ["Ge", 0.113, 0.9544, 0.9487], ["Ge", 0.5195, 0.4302, 0.4109], ["O", 0.2109, 0.8609, 0.6133], ["Ge", 0.0856, 0.4511, 0.4301], ["O", 0.9572, 0.5393, 0.8055], ["Ge", 0.58, 0.2238, 0.7696], ["Ge", 0.1612, 0.359, 0.2132], ["O", 0.359, 0.5457, 0.7455], ["N", 0.4727, 0.8743, 0.6044], ["Ge", 0.2406, 0.9299, 0.1294], ["O", 0.1536, 0.0379, 0.077], ["O", 0.4492, 0.1359, 0.5895], ["O", 0.1813, 0.5408, 0.3696], ["O", 0.4859, 0.7263, 0.818], ["Ge", 0.2187, 0.5699, 0.7524], ["O", 0.5033, 0.7831, 0.1453], ["Ge", 0.3033, 0.8169, 0.3284], ["O", 0.6299, 0.0917, 0.7973], ["Ge", 0.1949, 0.1763, 0.0188], ["O", 0.9831, 0.1309, 0.2594], ["Ge", 0.5946, 0.8018, 0.8656], ["Ge", 0.4048, 0.262, 0.2881], ["O", 0.9381, 0.5246, 0.0554], ["O", 0.9734, 0.9548, 0.9837], ["O", 0.4188, 0.5307, 0.4357], ["N", 0.5232, 0.3589, 0.2794], ["Ge", 0.4879, 0.5865, 0.7813], ["Ge", 0.7854, 0.8307, 0.7156], ["O", 0.0628, 0.0299, 0.6145], ["O", 0.2748, 0.7286, 0.4491], ["O", 0.9743, 0.535, 0.4649], ["O", 0.2705, 0.2567, 0.6543], ["O", 0.6328, 0.1501, 0.461], ["Ge", 0.9755, 0.2395, 0.3523], ["O", 0.1637, 0.4378, 0.7685], ["O", 0.2926, 0.0524, 0.7108], ["O", 0.3859, 0.1422, 0.3686], ["O", 0.0533, 0.7543, 0.4622], ["N", 0.2196, 0.8596, 0.9996], ["O", 0.8499, 0.1138, 0.5665], ["O", 0.4559, 0.3512, 0.0444], ["O", 0.3923, 0.9167, 0.3731], ["O", 0.5058, 0.556, 0.1637], ["Ge", 0.6185, 0.8317, 0.0818], ["Ge", 0.9221, 0.0035, 0.2408], ["Ge", 0.9893, 0.1497, 0.5943], ["N", 0.321, 0.1662, 0.9578], ["O", 0.6561, 0.8738, 0.7605], ["O", 0.0417, 0.2005, 0.4724], ["O", 0.7114, 0.8816, 0.1772], ["O", 0.5664, 0.0239, 0.2704], ["O", 0.888, 0.1297, 0.8318], ["Ge", 0.9689, 0.6592, 0.393], ["Ge", 0.174, 0.9779, 0.6867], ["Ge", 0.1534, 0.3353, 0.6675], ["Si", 0.6619, 0.5517, 0.5787], ["O", 0.3423, 0.6552, 0.0224], ["O", 0.8825, 0.9077, 0.781], ["O", 0.1548, 0.4842, 0.1436], ["O", 0.9593, 0.3299, 0.9275], ["O", 0.7873, 0.031, 0.3427], ["N", 0.0498, 0.3615, 0.3144], ["O", 0.4773, 0.3129, 0.4813], ["O", 0.1696, 0.6252, 0.6282], ["O", 0.134, 0.2572, 0.1189], ["O", 0.7788, 0.4891, 0.8842], ["O", 0.6698, 0.746, 0.9774], ["Ge", 0.8752, 1.0, 0.8899], ["Ge", 0.8238, 0.5645, 0.7588], ["Ge", 0.2148, 0.7108, 0.9853], ["Ge", 0.4234, 0.03, 0.2837], ["O", 0.4385, 0.2173, 0.7806], ["O", 0.6182, 0.263, 0.6387], ["O", 0.1007, 0.6869, 0.0673], ["O", 0.7561, 0.0027, 0.9706], ["N", 0.3393, 0.6876, 0.2623], ["O", 0.3717, 0.9723, 0.1595], ["O", 0.7803, 0.6977, 0.7721], ["Ge", 0.6262, 0.0501, 0.9324], ["Ge", 0.6739, 0.9414, 0.3047], ["O", 0.0969, 0.1476, 0.913], ["O", 0.6459, 0.3104, 0.8599], ["Ge", 0.4204, 0.6652, 0.1415], ["Si", 0.7484, 0.7683, 0.4777], ["Ge", 0.1651, 0.7437, 0.5507], ["Ge", 0.6464, 0.4318, 0.9301], ["O", 0.7757, 0.5086, 0.6387], ["O", 0.192, 0.8747, 0.2548], ["O", 0.1831, 0.6612, 0.8554], ["O", 0.5464, 0.5262, 0.8969]]}, "structure_after_r2scan": {"lattice_angstrom": [[11.747, 0.083, -0.153], [0.083, 12.483, -0.451], [-0.153, -0.451, 12.558]], "sites_fractional": [["O", 0.8264, 0.6841, 0.3994], ["Si", 0.3549, 0.168, 0.6632], ["O", 0.6607, 0.8255, 0.413], ["Ge", 0.9761, 0.2345, 0.8439], ["Ge", 0.8976, 0.4702, 0.9449], ["O", 0.6665, 0.4654, 0.0659], ["O", 0.664, 0.665, 0.5408], ["Ge", 0.7798, 0.1271, 0.4413], ["Ge", 0.0416, 0.5693, 0.1471], ["O", 0.5058, 0.9437, 0.8728], ["O", 0.0037, 0.6381, 0.2654], ["O", 0.5664, 0.542, 0.6701], ["N", 0.4641, 0.8449, 0.5695], ["O", 0.134, 0.4203, 0.5685], ["Ge", 0.3146, 0.6013, 0.3974], ["N", 0.0162, 0.2606, 0.7088], ["O", 0.3133, 0.3424, 0.2428], ["Ge", 0.4406, 0.229, 0.0097], ["O", 0.5592, 0.165, 0.9501], ["O", 0.156, 0.9562, 0.8151], ["O", 0.4639, 0.1857, 0.1376], ["Si", 0.5417, 0.2271, 0.5253], ["O", 0.8598, 0.2134, 0.3668], ["Ge", 0.5469, 0.4382, 0.1456], ["O", 0.8139, 0.812, 0.5761], ["O", 0.6553, 0.4607, 0.48], ["Ge", 0.1125, 0.9465, 0.9412], ["Ge", 0.5337, 0.4291, 0.4008], ["O", 0.1996, 0.8499, 0.6212], ["Ge", 0.0991, 0.4352, 0.4366], ["O", 0.9568, 0.5253, 0.8325], ["Ge", 0.582, 0.234, 0.7571], ["Ge", 0.1665, 0.3468, 0.2178], ["O", 0.3416, 0.5458, 0.717], ["N", 0.5027, 0.9221, 0.5945], ["Ge", 0.2433, 0.9414, 0.1206], ["O", 0.1738, 0.0448, 0.044], ["O", 0.4407, 0.1518, 0.5628], ["O", 0.2015, 0.5092, 0.3743], ["O", 0.4633, 0.7276, 0.7961], ["Ge", 0.2032, 0.566, 0.7627], ["O", 0.5154, 0.7861, 0.1821], ["Ge", 0.2589, 0.8351, 0.3697], ["O", 0.639, 0.1035, 0.7606], ["Ge", 0.1874, 0.1891, 0.0114], ["O", 0.0579, 0.0871, 0.2959], ["Ge", 0.5683, 0.813, 0.8562], ["Ge", 0.433, 0.2571, 0.2568], ["O", 0.9194, 0.5194, 0.0748], ["O", 0.9677, 0.9637, 0.9626], ["O", 0.4443, 0.5387, 0.4251], ["N", 0.5481, 0.3615, 0.2667], ["Ge", 0.472, 0.5897, 0.7677], ["Ge", 0.7942, 0.8178, 0.7124], ["O", 0.0519, 0.0284, 0.6265], ["O", 0.2847, 0.6671, 0.522], ["O", 0.9712, 0.5097, 0.443], ["O", 0.2557, 0.2546, 0.6431], ["O", 0.6383, 0.1688, 0.4502], ["Ge", 0.0099, 0.2049, 0.3656], ["O", 0.1617, 0.4342, 0.7819], ["O", 0.2975, 0.0527, 0.6783], ["O", 0.4016, 0.1483, 0.3313], ["O", 0.048, 0.7269, 0.4809], ["N", 0.202, 0.8494, 0.0074], ["O", 0.8422, 0.1275, 0.5708], ["O", 0.4879, 0.3692, 0.0252], ["O", 0.3727, 0.9293, 0.3698], ["O", 0.4845, 0.5567, 0.195], ["Ge", 0.6049, 0.868, 0.0931], ["Ge", 0.0332, 0.9464, 0.305], ["Ge", 0.9846, 0.1513, 0.6064], ["N", 0.3072, 0.2233, 0.9469], ["O", 0.6542, 0.8367, 0.7465], ["O", 0.0554, 0.2015, 0.4998], ["O", 0.732, 0.8538, 0.1918], ["O", 0.581, 0.0053, 0.2921], ["O", 0.8746, 0.1346, 0.8206], ["Ge", 0.9653, 0.6381, 0.3984], ["Ge", 0.1757, 0.9761, 0.6823], ["Ge", 0.141, 0.338, 0.6748], ["Si", 0.664, 0.5463, 0.5831], ["O", 0.3405, 0.67, 0.0657], ["O", 0.8838, 0.92, 0.7586], ["O", 0.1413, 0.4658, 0.1538], ["O", 0.9181, 0.3329, 0.934], ["O", 0.7959, 0.9993, 0.3767], ["N", 0.0808, 0.3264, 0.3334], ["O", 0.4763, 0.3188, 0.4593], ["O", 0.1179, 0.6402, 0.6764], ["O", 0.1218, 0.2433, 0.1267], ["O", 0.7574, 0.5118, 0.8884], ["O", 0.6298, 0.7663, 0.9701], ["Ge", 0.8646, 0.0081, 0.8703], ["Ge", 0.829, 0.57, 0.7732], ["Ge", 0.212, 0.7042, 0.008], ["Ge", 0.4345, 0.0138, 0.2872], ["O", 0.4341, 0.2173, 0.7632], ["O", 0.6074, 0.28, 0.6318], ["O", 0.0899, 0.6688, 0.0724], ["O", 0.7348, 0.9992, 0.9327], ["N", 0.3239, 0.7025, 0.3015], ["O", 0.3775, 0.9849, 0.155], ["O", 0.8416, 0.7065, 0.7803], ["Ge", 0.6041, 0.0476, 0.8806], ["Ge", 0.6913, 0.9122, 0.3132], ["O", 0.08, 0.1674, 0.9132], ["O", 0.6443, 0.332, 0.8455], ["Ge", 0.4198, 0.6846, 0.1877], ["Si", 0.7404, 0.7481, 0.4807], ["Ge", 0.1599, 0.7207, 0.5757], ["Ge", 0.6154, 0.4439, 0.9316], ["O", 0.7842, 0.5187, 0.6481], ["O", 0.1714, 0.9067, 0.2332], ["O", 0.2027, 0.6449, 0.8805], ["O", 0.5134, 0.5319, 0.8859]]}, "run_times": ["r²SCAN and HSE06 on the channel's crystal in our DFT code (4 atoms): 11 s on 16 vCPUs (Intel Xeon).", "melt, quench and vibrations of the glass with PET-MAD, 6 runs (116 atoms): 1,090 to 1,237 s each on 4 vCPUs (Intel Xeon).", "r²SCAN relaxation of the glass in our DFT code, 5 runs (116 atoms): 150 to 1,879 s each on 16 vCPUs (AMD EPYC, Intel Xeon).", "levels of the glass in our DFT code, once with HSE06 and twice with dielectric-dependent PBE0, 5 runs (116 atoms): 372 to 1,579 s each on 16 vCPUs (AMD EPYC, Intel Xeon).", "r²SCAN relaxation of the glass in our DFT code, with no result: 392 s on 16 vCPUs (AMD EPYC).", "melt and quench of the insulator on the channel with PET-MAD, 10 runs (296 atoms): 644 to 1,488 s each on 16 vCPUs (AMD EPYC, Intel Xeon).", "r²SCAN relaxation of the stack in our DFT code, 10 runs (386 atoms): 300 to 1,223 s each on 16 vCPUs (AMD EPYC)."]}